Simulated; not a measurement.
{"formula": "ScCuIn", "space_group": "P-6m2", "property": "optical response and colour of a metal", "method": {"name": "r²SCAN", "program": "dft", "known_error": "In our tests on 21 metals, its reflectance near 633 nm missed the measured one by 4 percentage points in the median, but by 19 to 28 in copper, TiN and AuAl₂, and in an earlier test by 38 in VN."}, "notes": ["The spectrum is that of independent particles, without local fields or spin–orbit coupling. The free electrons' damping isn't calculated, but taken as 0.1 eV. The transitions between bands are smeared by 0.1 eV, and their lifetimes, which would smooth peaks and dips, are left out.", "A reflectance is a flat surface's at normal incidence, and the colour is that of its mirror reflection in daylight. They and ε are means over polarisations. The film is free-standing and has that mean ε, and the sunlight is AM1.5G. The sphere is far smaller than the wavelength, and a value for a range is a mean over photon energy. The dip is the lowest clear local minimum from 390 to 750 nm, and its place is only rough.", "r²SCAN puts the filled d bands of Cu too high, so any transitions from them begin too low, in a true metal by some tenths of an eV.", "The lowest plasmon is taken as the first energy at which ε₁ rises through zero with an ε₂ under 2, or under 5 if that zero is sharp. The strongest peak of energy loss can lie far higher. Over 8 eV ε₁ often grazes zero, so the plasmon can be many eV wide, and another zero could have counted. Its energy hasn't been tested against measurement."], "structure": {"cell": {"a": 4.481, "c": 3.271}, "sites": [["Sc", "1a", 0, 0, 0], ["Cu", "1d", "1/3", "2/3", 0.5], ["In", "1f", "2/3", "1/3", 0.5]], "relaxed_in": "r²SCAN", "starting_structure": "a guess, made by putting other elements into a known structure and scaling its cell"}, "values": {"unscreened_plasma_energy_of_free_electrons_eV": 4.91, "least_unscreened_plasma_energy_over_polarisations_eV": 3.94, "polarisation_of_plasmon_and_onset": "along c", "lowest_plasmon_eV": 12.71, "interband_onset_eV": null, "reflectance_percent": {"450 nm": 38, "550 nm": 44, "633 nm": 56, "650 nm": 58}, "permittivity_at_633_nm": {"ε1": -5.3, "ε2": 12}, "dip_in_reflectance": {"wavelength_nm": 400, "reflectance_percent": 34}, "interband_ε2": {"0.5 eV": 7.6, "0.75 eV": 11, "1 eV": 32, "1.25 eV": 29, "1.5 eV": 20, "2 eV": 11, "3 eV": 8.9, "5 eV": 11}, "plasmonic_quality_−ε1/ε2_at_633_nm": 0.44, "colour_CIELAB": {"L*": 74, "a*": 6, "b*": 9, "C*": 11}, "sunlight_absorbed_by_an_opaque_piece_percent": 45, "daylight_through_a_10_nm_film_percent": 40, "width_of_hyperbolic_range_eV": 0.11, "absorption_of_a_small_sphere_in_water_um2_per_um3": {"400 to 700 nm": 21, "700 to 1350 nm": 5.9}, "mean_interband_ε2_from_800_to_2500_nm": 21}, "ground_state": {"method": "r²SCAN", "program": "dft", "energy_above_hull_meV_per_atom": 68, "magnetic_order": "none"}, "notes_on_the_results": {"notes": ["The free electrons' plasma energy is 4.91 eV (3.9 across c and 6.4 along c). The plasmon is given for light polarised along c, where the crystal conducts best. That polarisation's ε₁ first rises through zero at 2.83 eV, but with an ε₂ of 6.8 that is too damped to count as a plasmon. The lowest zero that is sharp, or has little loss, is the plasmon at 12.71 eV.", "Up to 8 eV, the mean ε₂ of the transitions between bands has local peaks of 33 at 1.1 eV, 14 at 3.7 eV and 14 at 4.5 eV. For light polarised along c, the ε₂ of the transitions between bands is already over 1 at 0.3 eV, the lowest energy that is looked at, so no onset is given. A clear window, in which it stays under 1 just above the plasmon, is looked for only where the plasmon lies under 5 eV.", "At 633 nm, by axis, ε is −3.1 + 12i across c and −9.9 + 12i along c. Depending on the polarisation, it reflects 51% across c and 66% along c, a contrast of 15 points.", "Between 0.5 and 5 eV, a small sphere of it in water absorbs with its most prominent peak at 2.92 eV, where its cross-section for each volume is 25 μm² per μm³ and ε is 1.1 + 6.4i for the polarisation that absorbs most. By 5 eV that cross-section has risen further, to 43. The sphere's plasmon needs ε₁ near −3.5 and a small ε₂.", "From 0.75 eV to 0.86 eV the crystal is hyperbolic: ε₁ is negative for one polarisation and positive for another, and in both larger in size than ε₂. The loss matters least at 0.80 eV, where ε is 21 + 17i across c and −45 + 19i along c. Its lower end is set by the positive ε₁, and just beyond it ε is 12 + 13i across c. Its upper end is set by the positive ε₁, and just beyond it ε is 27 + 27i across c.", "The remaining notes are on the crystal's structure and ground state.", "The crystal lies 68 meV per atom above another structure of this formula, one built by analogy with a form of YCuIn, in space group P-62m."]}, "run_times": {"this_property": ["r²SCAN single point with independent-particle optics (3 atoms, 1,300 k-points, 46 bands, k·p interpolation between the k-points): 57 s on 4 vCPUs (Intel Xeon)."]}}